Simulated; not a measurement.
{"material": "amorphous SiO₂/largely crystalline HfO₂ with an oxide layer of 50% Ca and 50% Sm", "family": "dipole layers between amorphous silica and largely crystalline hafnia", "design": {"dopant": "Sm", "codopant": "Ca", "share": 50}, "added_cations_1e14_per_cm2": {"Ca": 3.63, "Sm": 3.63}, "method": "Learned potentials made this structure. NEP89 quenched the two films, and PET-MAD relaxed them, and then, with every mass set to 25 u, melted the middle of the stack at 5000 K, held it at 3200 K for 4.5 ps, cooled it to 1400 K in 9 ps and then to 100 K, and relaxed it. r²SCAN in our DFT code at 500 eV (PAW, Γ point, dipole correction) then relaxed it for up to 12 steps, towards 0.12 eV/Å. Atoms tagged 0 stayed where the potentials put them, and those tagged 2 moved as one body. The undoped stacks' and crystalline oxides' values were calculated beforehand in our DFT code, with the same PAW files. A threshold shift is the vacuum step of a blank, which is the same stack with a layer of HfO₂, less this stack's. The learned potential is poor for open 4f shells, so it melted Y in place of Sm, and only the DFT relaxation tells the two apart. There Sm is trivalent, with its 4f electrons held in the core, so their levels are left out of the gap.", "check_against_measurements": {"summary": "This method missed its check against measured shifts twice. At first, against the stack with no layer, only three of La, Al, Y, Mg and Sc had the right sign, where four were asked. The blank was brought in after that, and Ti, Ta, Sr and three lanthanides were tried, the last with Y standing in for them in the melt. Differences between layers were then 0.32 V off (root mean square), where 0.25 was allowed and predicting no change gives 0.44. Against the blank, ten of the 11 shifts were too negative, and two of the three measured as positive weren't reproduced. The most negative shift was about twice the largest reported for it, and for the four new elements with negative measured shifts, differences were no better than predicting none. So the check supports a large change's direction, and not its size. Most measured doses are unknown, and two values are inferred from abstracts. The other elements, and the gap, thickness and energy, are unchecked.", "properties": {"threshold shift": {"bar": "missed, with differences between layers 0.32 V off, where 0.25 was allowed and predicting no change gives 0.44, and two of three measured positive shifts not reproduced", "least_change_taken_as_resolved": "0.75 V"}}}, "limits": "There is no silicon channel, gate metal or fixed charge, and the layer was put at the interface by hand. The potentials have no explicit long-range electrostatics. PET-MAD's energies favour large dipoles more than r²SCAN's do, so it probably exaggerates differences between layers. The slab's free faces can set its gap. The melt's height is fixed by an assumed volume for each oxide, which the added thickness mostly repeats.", "caution": "Some of these results are doubtful; see the notes after them.", "zero_of_the_shifts": "The blank only adds HfO₂ to HfO₂, which should shift nothing, yet its vacuum step lies 0.26 ± 0.05 V from that of the stack with no layer, for an unknown cause. So the zero of these shifts is unsure by about that much, and those from the blank were mostly more negative than the measured ones.", "cells": 128, "threshold_shift_V": {"mean": -0.645, "standard_error": 0.078}, "added_thickness_angstrom": {"mean": 2.426, "standard_error": 0.024}, "slab_gap_r2SCAN_plus_HSE06_opening_eV": {"mean": 4.89, "standard_error": 0.041}, "energy_per_cation_from_crystalline_oxide_eV": {"mean": -0.474, "standard_error": 0.031}, "single_cells_shifts_V": [1.15, -0.49, -0.1, -2.37, 0.66, 0.59, -0.12, -2.14, -0.42, -0.5, 0.38, -1.48, -1.83, -0.95, -0.44, -0.62, -3.31, 0.66, 0.78, -0.43, -2.14, -1.85, -1.29, -0.39, -0.89, 0.7, -1.05, -1.76, -0.58, 0.43, -0.27, -1.92, -1.11, -0.48, 0.55, -1.38, -0.75, -1.16, -0.74, -0.94, -0.2, -0.92, 0.26, -1.37, -0.86, -0.04, -0.23, 0.05, -0.64, -0.02, -0.5, -0.51, 0.65, -0.14, -0.83, -1.76, -1.57, -0.52, 0.05, -1.01, -1.6, 0.02, -1.18, -1.55, -1.3, -0.58, -0.75, -1.36, -0.61, -0.69, -0.22, 0.36, 1.41, -0.1, 0.29, -0.91, -0.38, -1.7, -0.47, -1.2, -0.13, -0.98, 0.39, -2.58, -0.53, 0.22, -1.6, 0.97, -0.95, 0.05, -0.74, -0.52, -0.42, -0.9, -1.02, -1.21, -1.18, 0.66, -1.53, -2.67, -1.62, 0.51, -1.07, -0.6, 0.04, -2.31, -0.59, -0.24, 0.76, -2.74, -0.89, -0.16, -1.96, -0.43, -0.28, -0.94, -1.62, -1.4, 0.85, -1.08, -0.25, -0.03, -1.02, -0.66, 0.13, 0.34, -0.03, 0.05], "report": "Means over 128 cells, each ± its standard error. Learned potentials melted, quenched and relaxed them, and r²SCAN relaxed their middles further.\nThreshold shift from the blank: −0.64 ± 0.08 V. Single cells scatter by 0.88 V, with quartiles of −1.18, −0.58 and −0.04 V.\nThat is a dipole of −0.24 ± 0.03 D for each added cation, counted positive where the hafnia's side is positive.\nFrom the stack with no layer, the shift would be −0.38 ± 0.08 V. The check against measurements didn't settle which zero is better.\nFormal ionic charges on the same atoms, with no electronic screening, would give −0.81 ± 0.33 V from the blank.\nIn 4 of the cells, HSE06 at fixed atoms moves the shift by +0.00 ± 0.03 V. That isn't included.\nNo measured shift was compared for Ca.\nNo measured shift was compared for Sm.\nCa: effective coordination number 4.7, with Ca–O bonds of 2.34 Å. Of its oxygens, 57% also bind Si and 50% Hf. Its depths have a standard deviation of 2.3 Å.\nSm: effective coordination number 5.4, with Sm–O bonds of 2.33 Å. Of its oxygens, 48% also bind Si and 59% Hf. Its depths have a standard deviation of 1.9 Å.\nAgainst the stack with no layer, Si–O–Si bridges change by −2.6 ± 0.2 a cell, and oxygens on just one Si by +5.4 ± 0.4. Against the blank, whose HfO₂ itself opens about two bridges, they change by −0.6 ± 0.2 and +1.3 ± 0.4.\nThickness added to the stack with no layer: +2.43 ± 0.02 Å. The melt was held 2.45 Å taller, by an assumed 33.8 Å³ for each added cation with its oxygen, so this thickness mostly repeats an input.\nGap of the whole slab: 4.89 ± 0.04 eV, against 5.09 in the blank. It is r²SCAN's mean of 3.91 eV, plus the 0.98 eV that HSE06 adds in 4 of the cells.\nIn r²SCAN the highest filled state lies 94% on O, with 30% in the two unmelted outer layers. In r²SCAN the lowest empty state lies 50% on O, 35% on Hf, 7% on Si, with 57% in the two unmelted outer layers. A state's shares are as our DFT code divides it among the atoms, and another division would give other shares.\nEnergy to take in a cation from CaO (space group 225, relaxed in r²SCAN in VASP) and Sm₂O₃ (space group 206, relaxed in r²SCAN in VASP): −0.47 ± 0.03 eV. It includes what the fast quench leaves in the glass.\nThe learned potential is poor for open 4f shells, so it melted Y in place of Sm, and only the DFT relaxation tells the two apart. There Sm is trivalent, with its 4f electrons held in the core, so their levels are left out of the gap.\nr²SCAN's root mean square force on the melted atoms was 0.45 eV/Å before it relaxed them. The largest force left in a cell has a median of 0.11 eV/Å, and is at most 1.72.", "notes_on_the_results": {"known_limit": "Where our DFT code holds a lanthanide's 4f shell in the core, it uses pslibrary's PAW files with an added f projector. That projector was set by agreement with VASP, so a repeat in VASP isn't wholly independent. "}, "run_times": ["melt and quench of 2 cells with the learned potential PET-MAD, 64 runs (162 atoms): 2,143 to 5,808 s each on 4 vCPUs (AMD EPYC, Intel Xeon).", "r²SCAN relaxation in our DFT code, 128 runs (162 atoms): 126 to 911 s each on 16 vCPUs (AMD EPYC, Intel Xeon).", "HSE06 single point in our DFT code, 4 runs (162 atoms): 661 to 1,191 s each on 16 vCPUs (AMD EPYC, Intel Xeon)."]}